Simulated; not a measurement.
{"formula": "CaBi2Ta2O9", "space_group": "C2/m", "property": "effective masses", "method": {"name": "r²SCAN without spin–orbit coupling or phonons, as the bare bands' conductivity masses, averaged over each edge's carriers at 300 K", "program": "The DFT code and BoltzTraP2 26.3.1", "known_error": "We have no test on bands as narrow as its holes', whose masses depend strongly on the functional, and whose real carriers often hop as small polarons, while in our tests the electrons' masses of 12 semiconductors were 8% off HSE06's."}, "notes": ["A carrier's mass is the harmonic mean over directions.", "The distance to the next band is the least at one k-point, among the states within 0.1 eV of the edge.", "Spin–orbit coupling on its heavy atoms can change the masses markedly.", "Values are capped at 50 mₑ. A heavier mass is only rough, and the interpolation's noise can make it far too light.", "Coordinates of k are in the reciprocal axes of the conventional cell."], "structure": {"cell": {"a": 5.521, "b": 5.521, "c": 12.757, "beta": 99.05}, "sites": [["Ca", "2a", 0, 0, 0], ["Bi", "4i", 0.2511, 0, 0.3995], ["Ta", "4i", 0.4333, 0, 0.8366], ["O", "2b", 0, 0.5, 0], ["O", "4h", 0, 0.2537, 0.5], ["O", "4i", 0.3988, 0, 0.6865], ["O", "8j", 0.1982, 0.2518, 0.8555]], "relaxed_in": "r²SCAN", "starting_structure": "a calculated one from the Materials Project"}, "values": {"electron_mass_mₑ": 0.48, "electron_masses_by_direction_mₑ": {"along a": 0.32, "along b": 0.32, "normal to the ab plane": "over 50"}, "electron_density_of_states_mass_mₑ": 1.0, "effective_density_of_conduction_states_at_300_K_per_cm3": 2.7e+19, "conduction_bottom_at": "zone-boundary point k = (0, 0, 0.5)", "distance_to_the_next_conduction_band_eV": 0.13, "hole_mass_mₑ": 3.1, "hole_masses_by_direction_mₑ": {"along b": 2.3, "at 3° from a": 2.3, "at 3° from the normal to the ab plane": 10}, "hole_density_of_states_mass_mₑ": 7.3, "effective_density_of_valence_states_at_300_K_per_cm3": 4.9e+20, "valence_top_at": "zone-boundary point k = (0.5, 0.5, 0)", "distance_to_the_next_valence_band_eV": 0.01}, "ground_state": {"method": "r²SCAN", "program": "dft", "energy_above_hull_meV_per_atom": 44, "magnetic_order": "none"}, "notes_on_the_results": {"notes": ["Electrons, whose edge lies at the zone-boundary point k = (0, 0, 0.5): 0.32 mₑ along a, 0.32 along b and 6900 normal to the ab plane, with a harmonic mean of 0.48. Their density-of-states mass, with all bands and valleys, is 1.04 mₑ. At the edge's own wavevector, the next band lies 0.14 eV higher. Among the states within 0.1 eV of the edge, that vertical distance falls to about 0.13 eV.", "The remaining notes are on the crystal's structure and ground state.", "The crystal's relaxation began in space group P-1 with 14 atoms in the primitive cell, and ended within 0.03 Å of the higher symmetry of space group C2/m.", "The crystal lies 44 meV per atom above another structure of this formula, a measured one (COD 1526607) in space group Cmc2_1.", "Without spin–orbit coupling, a wide gap in r²SCAN of an oxide of Bi is typically within about 10% of the measured edge of absorption."]}, "run_times": {"this_property": ["r²SCAN single point with band energies, 5 runs (14 atoms, 50 k-points): from 8 s (bands at 163 k-points) to 19 s (bands at 320 k-points) on 16 vCPUs (AMD EPYC), summing to 70 s.", "r²SCAN single point with band energies (14 atoms, 50 k-points, bands at 1 k-point): 12 s on 4 vCPUs (Intel Xeon).", "BoltzTraP2, band interpolation and Boltzmann transport (14 atoms, 7 bands, 696 irreducible k-points): 14 s on 4 vCPUs (AMD EPYC).", "Together these used 20 vCPU-minutes."]}}